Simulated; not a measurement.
{"formula": "Sr3HgIn", "space_group": "Cmcm", "property": "electric field gradients and quadrupole couplings", "method": {"name": "r²SCAN", "program": "dft", "known_error": "These runs use's own PAW data, which differ from the ground state's."}, "notes": ["The gradients are for atoms at rest. Vzz is the tensor's principal value of largest size. A coupling is the size of eQVzz/h, for the isotope's tabulated quadrupole moment Q (Stone, IAEA, INDC(NDS)-0833, 2021). A site's number counts its element's sites in the structure's order.", "Spin–orbit coupling is left out, which can move the gradients at and beside Hg and In. In our tests it moved some heavy elements' by next to nothing, and Bi's in Bi₂Se₃ by over half.", "We haven't compared a gradient at Hg with measurement, so the known error doesn't cover it."], "caution": "Some of these results are doubtful; see the notes after them.", "values": {"sites": {"Sr1": {"Vzz_1e21_V_per_m2": -2.05, "asymmetry": 0.01, "isotope": "87Sr", "quadrupole_coupling_size_MHz": 15.1, "highest_NQR_line_MHz": 2.52}, "Sr2": {"Vzz_1e21_V_per_m2": 1.2, "asymmetry": 0.06, "isotope": "87Sr", "quadrupole_coupling_size_MHz": 8.82, "highest_NQR_line_MHz": 1.47}, "Sr3": {"Vzz_1e21_V_per_m2": -1.62, "asymmetry": 0.8, "isotope": "87Sr", "quadrupole_coupling_size_MHz": 11.9, "highest_NQR_line_MHz": 1.88}, "Hg": {"Vzz_1e21_V_per_m2": -1.86, "asymmetry": 0.06, "Vzz_axis": "along b", "isotope": "201Hg", "quadrupole_coupling_size_MHz": 17.4, "highest_NQR_line_MHz": 8.71}, "In": {"Vzz_1e21_V_per_m2": 2.37, "asymmetry": 0.24, "isotope": "115In", "quadrupole_coupling_size_MHz": 44.2, "highest_NQR_line_MHz": 7.34}}}, "structure": {"cell": {"a": 5.766, "b": 22.342, "c": 5.769}, "sites": [["Sr", "4c", 0, 0.0758, 0.25], ["Sr", "4c", 0, 0.2493, 0.25], ["Sr", "4c", 0, 0.4226, 0.25], ["Hg", "4c", 0, 0.6586, 0.25], ["In", "4c", 0, 0.8406, 0.25]], "relaxed_in": "r²SCAN", "starting_structure": "a calculated one from the Alexandria database"}, "ground_state": {"method": "r²SCAN", "program": "dft", "energy_above_hull_meV_per_atom": 14, "magnetic_order": "none", "kind_of_order_is_decided_in_this_method": false}, "notes_on_the_results": {"notes": ["At Sr1, Sr2, Sr3 and In, a coarser mesh of k-points may change the gradient by up to a quarter, or by 0.04 × 10²¹ V/m² where it is small.", "Where the asymmetry is near 1, Vzz's sign and axis say little."]}, "run_times": {"this_property": ["r²SCAN single point with electric field gradients (10 atoms, 1,050 k-points): 3.7 min on 4 vCPUs (Intel Xeon).", "r²SCAN single point with electric field gradients on a coarser k-mesh as a check (10 atoms, 540 k-points): 69 s on 4 vCPUs (Intel Xeon).", "Together these used 19 vCPU-minutes."]}}